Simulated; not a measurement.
{"formula": "TiNbC2", "space_group": "R-3m", "property": "optical response and colour of a metal", "method": {"name": "r²SCAN", "program": "dft", "known_error": "In our tests on 21 metals, its reflectance near 633 nm missed the measured one by 4 percentage points in the median, but by 19 to 28 in copper, TiN and AuAl₂, and in an earlier test by 38 in VN."}, "notes": ["The spectrum is that of independent particles, without local fields or spin–orbit coupling. The free electrons' damping isn't calculated, but taken as 0.1 eV. The transitions between bands are smeared by 0.1 eV, and their lifetimes, which would smooth peaks and dips, are left out.", "A reflectance is a flat surface's at normal incidence, and the colour is that of its mirror reflection in daylight. They and ε are means over polarisations. The film is free-standing and has that mean ε, and the sunlight is AM1.5G. The sphere is far smaller than the wavelength, and a value for a range is a mean over photon energy. The dip is the lowest clear local minimum from 390 to 750 nm, and its place is only rough.", "The lowest plasmon is taken as the first energy at which ε₁ rises through zero with an ε₂ under 2, or under 5 if that zero is sharp. The strongest peak of energy loss can lie far higher. Over 8 eV ε₁ often grazes zero, so the plasmon can be many eV wide, and another zero could have counted. Its energy hasn't been tested against measurement."], "caution": "The crystal's structure or ground state is in some doubt; see the notes after the results.", "structure": {"cell": {"a": 3.12, "c": 15.244}, "sites": [["Ti", "3a", 0, 0, 0], ["Nb", "3b", 0, 0, 0.5], ["C", "6c", 0, 0, 0.2518]], "relaxed_in": "r²SCAN", "starting_structure": "a calculated one from the Materials Project"}, "values": {"unscreened_plasma_energy_of_free_electrons_eV": 5.91, "least_unscreened_plasma_energy_over_polarisations_eV": 5.86, "polarisation_of_plasmon_and_onset": "none, as they are those of the mean ε", "lowest_plasmon_eV": 23.16, "interband_onset_eV": null, "reflectance_percent": {"450 nm": 43, "550 nm": 35, "633 nm": 33, "650 nm": 34}, "permittivity_at_633_nm": {"ε1": 5.8, "ε2": 8.6}, "dip_in_reflectance": {"wavelength_nm": 610, "reflectance_percent": 33}, "interband_ε2": {"0.5 eV": 18, "0.75 eV": 8.9, "1 eV": 7.1, "1.25 eV": 7.1, "1.5 eV": 7.9, "2 eV": 8.1, "3 eV": 17, "5 eV": 11}, "colour_CIELAB": {"L*": 66, "a*": 1, "b*": -10, "C*": 10}, "sunlight_absorbed_by_an_opaque_piece_percent": 49, "daylight_through_a_10_nm_film_percent": 41, "width_of_hyperbolic_range_eV": 0.0, "absorption_of_a_small_sphere_in_water_um2_per_um3": {"400 to 700 nm": 9.4, "700 to 1350 nm": 11}, "mean_interband_ε2_from_800_to_2500_nm": 8.7}, "ground_state": {"method": "r²SCAN", "program": "dft", "energy_above_hull_meV_per_atom": 7, "magnetic_order": "none"}, "notes_on_the_results": {"notes": ["The free electrons' plasma energy is 5.91 eV (5.9 across c and 6.0 along c). The mean ε₁ first rises through zero at 1.51 eV, but with an ε₂ of 8.9 that is too damped to count as a plasmon. The lowest zero that is sharp, or has little loss, is the plasmon at 23.16 eV.", "Up to 8 eV, the mean ε₂ of the transitions between bands has local peaks of 24 at 3.2 eV and 9.4 at 7.8 eV. It is already over 1 at 0.3 eV, the lowest energy that is looked at, so no onset is given. A clear window, in which it stays under 1 just above the plasmon, is looked for only where the plasmon lies under 5 eV.", "Between 0.5 and 5 eV, a small sphere of it in water absorbs with its most prominent peak at 1.40 eV, where its cross-section for each volume is 17 μm² per μm³ and ε is −2.8 + 8.8i for the polarisation that absorbs most. By 5 eV that cross-section has risen further, to 41. The sphere's plasmon needs ε₁ near −3.5 and a small ε₂.", "From 7.53 eV to 7.71 eV, ε₁ is negative for one polarisation and positive for another, and that is the widest of several such stretches. But to count as hyperbolic it has to be larger in size than ε₂ in both, and no such range is 0.05 eV wide. Within that stretch it comes nearest at 7.64 eV, where ε is −2.9 + 8.7i across c and 0.58 + 8.7i along c.", "The remaining notes are on the crystal's structure and ground state.", "The crystal lies 7 meV per atom above another structure of this formula, one from our own calculations in space group I4_1/amd."]}, "run_times": {"this_property": ["r²SCAN single point with independent-particle optics (4 atoms, 1,372 k-points, 25 empty bands): 8.2 min on 4 vCPUs (AMD EPYC)."]}}